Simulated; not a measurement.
{"layers_of": "CHC", "formula": "C2H", "series": "Only the coverage changes.", "face": "Ir(111)", "about": "Part of a network of reactions for the thermal atomic layer deposition of Ir on itself. The slab was cut from the crystal at rev-vdW-DF2's lattice (a = 3.859 Å), and is 11.1 Å thick, with its lowest 67% of atoms held. In rev-vdW-DF2's tests of this slab with Cl, CO and an adatom, a finer k-mesh than the energies' moved an energy of adsorption by up to 0.02 eV (1.0%), a wider cell (where the site was the same) by 0.05 eV (2.3%), and more held layers by 0.06 eV (2.9%), where the percentages are of those energies' mean size.", "method": "Plane-wave PAW DFT in our DFT code. rev-vdW-DF2 made the structures and vibrations, from starts that learned potentials proposed, and r²SCAN+rVV10, optB88-vdW and RPBE are single points on those structures. optB88-vdW is close kin to rev-vdW-DF2, so their agreement shows little. RPBE has no dispersion, so it binds large fragments too weakly, to the slab and to each other. A star marks what is adsorbed. Energies are electronic, with no zero-point energy unless they say so. PET-MAD ran with D3 dispersion. The slab is Ir96, with its lowest 64 atoms held, in a cell of 1.03 nm² by 30 Å, with a dipole correction. Its k-mesh is 2×2 shifted for structures and 3×3 shifted for energies, which are extrapolated from a Gaussian smearing of 0.2 eV. Each energy had a search for lower electronic states. rev-vdW-DF2's also tested for a magnet, and the other methods have spin only where it found one. Each layer is the lowest that was found with every copy whole and touching the slab, and with no atom of the slab over about 1.8 Å from its site. It has to repeat with the cell, so an order that doesn't fit is missed. Copies may not come within bonding distance, of about 1.25 single bonds, except by metal, Si or B atoms, or as bare P. Nothing here tests a layer against breaking up, or against a compound of the film.", "known_errors": ["Against 9 binding energies of H, O and small molecules on Ru, Rh and Ir, derived from measurements, the mean absolute error was 0.33 eV (29% of the mean size) in rev-vdW-DF2, 0.49 (43%) in r²SCAN+rVV10, 0.33 (29%) in optB88-vdW and 0.29 (25%) in RPBE. In rev-vdW-DF2, all of them were too strong. RPBE's error is mostly that of NH₃ and two alkanes, which it binds too weakly or not at all. In rev-vdW-DF2, 7 differences between them of over 0.2 eV (0.61 on average) were 25% off, and 100% had the right sign. So rev-vdW-DF2 missed our pass mark (0.2 eV and 25%, with differences under 50% off and 85% right in sign). Trends between faces are barely tested. No measured case had a halogen, a precursor or a large ligand, or was on Mo or a compound.", "Against the 7 densest layers seen in vacuum on Ru and Rh, the mean absolute error was 0.10 of a layer (17% of the mean size) in rev-vdW-DF2, 0.14 (23%) in r²SCAN+rVV10, 0.10 (17%) in optB88-vdW and 0.08 (14%) in RPBE. Ours end where one more molecule binds by under 30 kT, partly at assumed temperatures, and Cl's and Br's were 56% and 31% too dense in rev-vdW-DF2, though slow sticking may limit the measured ones. Against 2 measured falls of binding with coverage on Ru, the mean absolute error was 0.18 eV (41% of the mean size) in rev-vdW-DF2, 0.15 (34%) in r²SCAN+rVV10, 0.18 (40%) in optB88-vdW and 0.07 (16%) in RPBE. So rev-vdW-DF2 met our pass mark (20% in the layers, and 0.2 eV and 50% in the falls). No measured case was of a large ligand, or on Mo or a compound.", "For 42 random fragments and faces, a search twice as long from another seed differed by 0.010 eV a copy on average over 216 counts (4% of their mean change with coverage), and 0.24 at worst, where no atom of the slab had moved by over 0.8 Å. Where one had, it was 0.037 eV a copy on average over 69 counts (11% of their mean change with coverage), and 0.23 at worst.", "In 54 random cases with no spin in the narrower cells, VASP's r²SCAN+rVV10 gave the changes in a copy's mean energy with coverage within 0.011 eV of this program's on average (2.4% of their mean size), and 0.05 eV at worst."], "search": "At each count the learned potential PET-MAD began 80 to 112 relaxations, of ordered and random arrangements and of changes to the lowest. Another learned potential also ranked the lowest, with short anneals. DFT relaxed up to 5 of each count, and a lower one may exist.", "reaction": "2 CH4(g) → CHC* + 3.5 H2(g)", "how_to_read": "A further copy's energy is the mean for those added since the row before. Structures have z from the clean slab's highest atom. Distances between copies leave out H. Only the last listed copy vibrates, with everything else still, and it needn't be a typical one.", "clean_face_in_rev-vdW-DF2": {"sides_Å": [[10.91, 0.0], [-5.46, 9.45]], "repeats_of_its_smallest_cell": 16, "work_function_eV": 5.75, "highest_atoms_Å": "Ir 0.00 0.00 -2.18; Ir -1.36 2.36 -2.18; Ir -2.72 4.72 -2.18; Ir -4.09 7.09 -2.18; Ir 2.73 0.00 -2.18; Ir 1.37 2.36 -2.18; Ir 0.00 4.72 -2.18; Ir -1.36 7.09 -2.18; Ir 5.46 0.00 -2.18; Ir 4.10 2.36 -2.18; Ir 2.73 4.72 -2.18; Ir 1.37 7.09 -2.18; Ir 8.19 0.00 -2.18; Ir 6.83 2.36 -2.18; Ir 5.46 4.72 -2.18; Ir 4.10 7.09 -2.18; Ir 0.01 1.57 0.00; Ir -1.35 3.93 0.00; Ir -2.72 6.29 0.00; Ir -4.08 8.66 0.00; Ir 2.74 1.57 0.00; Ir 1.38 3.93 0.00; Ir 0.01 6.29 0.00; Ir -1.35 8.66 0.00; Ir 5.47 1.57 0.00; Ir 4.11 3.93 0.00; Ir 2.74 6.29 0.00; Ir 1.38 8.66 0.00; Ir 8.20 1.57 0.00; Ir 6.83 3.93 0.00; Ir 5.47 6.29 0.00; Ir 4.11 8.66 0.00"}, "layers": [{"copies": 1, "per_nm²": 1.0, "each_further_copy_eV": {"rev-vdW-DF2": 2.51, "r²SCAN+rVV10": 2.61, "optB88-vdW": 2.62, "RPBE": 3.21, "range": "0.70 eV, 26% of their mean size (0.11 eV without RPBE)", "signs": "agree"}, "in_rev-vdW-DF2": {"copies_by_their_bonds": {"C to 2 Ir; C to 3 Ir": 1}, "bonds_to_the_slab_Å": {"C–Ir": "1.90 to 2.21"}, "mean_bader_charge_e": -0.43, "work_function_eV": 5.37, "largest_move_of_a_slab_atom_Å": 0.16, "the_last_copy's_wavenumbers_cm-1": "228 267 300 439 535 732 885 1418 3147", "structure_Å": "C 4.10 5.21 1.39; C 4.10 6.52 1.75; H 4.11 7.10 2.66"}}, {"copies": 2, "per_nm²": 1.9, "each_further_copy_eV": {"rev-vdW-DF2": 2.68, "r²SCAN+rVV10": 2.8, "optB88-vdW": 2.81, "RPBE": 3.39, "range": "0.71 eV, 24% of their mean size (0.13 eV without RPBE)", "signs": "agree"}, "mean_of_all_copies_eV": {"rev-vdW-DF2": 2.59, "r²SCAN+rVV10": 2.7, "optB88-vdW": 2.72, "RPBE": 3.3}, "in_rev-vdW-DF2": {"copies_by_their_bonds": {"C to 2 Ir; C to 3 Ir": 2}, "bonds_to_the_slab_Å": {"C–Ir": "1.90 to 2.21"}, "to_the_nearest_other_copy_Å": "4.54", "mean_bader_charge_e": -0.46, "work_function_eV": 5.01, "largest_move_of_a_slab_atom_Å": 0.14, "the_last_copy's_wavenumbers_cm-1": "188 229 298 425 537 726 887 1374 3133", "structure_Å": "C -4.34 6.92 1.40; C -3.20 7.58 1.75; H -2.70 7.87 2.67; C 9.55 2.60 1.37; C 9.58 1.28 1.71; H 9.57 0.72 2.64"}}, {"copies": 3, "per_nm²": 2.9, "each_further_copy_eV": {"rev-vdW-DF2": 2.77, "r²SCAN+rVV10": 2.89, "optB88-vdW": 2.87, "RPBE": 3.47, "range": "0.70 eV, 23% of their mean size (0.12 eV without RPBE)", "signs": "agree"}, "mean_of_all_copies_eV": {"rev-vdW-DF2": 2.65, "r²SCAN+rVV10": 2.76, "optB88-vdW": 2.77, "RPBE": 3.36}, "in_rev-vdW-DF2": {"copies_by_their_bonds": {"C to 2 Ir; C to 3 Ir": 3}, "bonds_to_the_slab_Å": {"C–Ir": "1.90 to 2.23"}, "to_the_nearest_other_copy_Å": "4.34 to 4.58", "mean_bader_charge_e": -0.46, "work_function_eV": 4.7, "largest_move_of_a_slab_atom_Å": 0.13, "the_last_copy's_wavenumbers_cm-1": "193 233 293 427 543 722 890 1387 3139", "structure_Å": "C 5.75 4.60 1.42; C 4.58 5.22 1.75; H 4.06 5.50 2.66; C 0.27 4.60 1.41; C -0.88 5.24 1.74; H -1.40 5.52 2.65; C 2.47 -0.15 1.40; C 3.61 0.52 1.74; H 4.10 0.81 2.66"}}, {"copies": 4, "per_nm²": 3.9, "each_further_copy_eV": {"rev-vdW-DF2": 2.85, "r²SCAN+rVV10": 2.99, "optB88-vdW": 2.95, "RPBE": 3.55, "range": "0.70 eV, 23% of their mean size (0.14 eV without RPBE)", "signs": "agree"}, "mean_of_all_copies_eV": {"rev-vdW-DF2": 2.7, "r²SCAN+rVV10": 2.82, "optB88-vdW": 2.81, "RPBE": 3.41}, "in_rev-vdW-DF2": {"copies_by_their_bonds": {"C to 2 Ir; C to 3 Ir": 4}, "bonds_to_the_slab_Å": {"C–Ir": "1.90 to 2.23"}, "to_the_nearest_other_copy_Å": "4.35 to 4.36", "mean_bader_charge_e": -0.46, "work_function_eV": 4.41, "largest_move_of_a_slab_atom_Å": 0.13, "the_last_copy's_wavenumbers_cm-1": "193 232 289 425 544 720 890 1383 3131", "structure_Å": "C 5.75 4.60 1.43; C 4.59 5.24 1.75; H 4.07 5.51 2.66; C 0.29 4.60 1.43; C -0.87 5.24 1.75; H -1.39 5.51 2.66; C 7.92 -0.13 1.43; C 9.07 0.51 1.75; H 9.58 0.80 2.66; C 2.46 -0.13 1.43; C 3.62 0.51 1.75; H 4.13 0.80 2.66"}}, {"copies": 5, "per_nm²": 4.8, "mean_of_all_copies_eV": {"rev-vdW-DF2": 2.75, "r²SCAN+rVV10": 2.91, "optB88-vdW": 2.82, "RPBE": 3.45}, "in_rev-vdW-DF2": {"copies_by_their_bonds": {"C to 2 Ir; C to 3 Ir": 5}, "bonds_to_the_slab_Å": {"C–Ir": "1.90 to 2.27"}, "to_the_nearest_other_copy_Å": "2.99 to 3.54", "mean_bader_charge_e": -0.47, "work_function_eV": 4.45, "largest_move_of_a_slab_atom_Å": 1.11, "the_last_copy's_wavenumbers_cm-1": "275 321 373 471 542 765 879 1426 3142", "structure_Å": "C -2.64 9.11 1.47; C -3.29 7.89 1.78; H -3.84 7.64 2.70; C 4.46 2.46 1.49; C 5.20 3.64 1.76; H 5.18 4.25 2.67; C 1.71 6.98 1.44; C 0.53 7.55 1.77; H 0.00 7.84 2.67; C 1.02 2.45 1.51; C 0.28 3.62 1.76; H 0.29 4.23 2.67; C 8.22 4.94 1.56; C 8.18 3.63 1.92; H 8.19 3.02 2.81"}}, {"copies": 6, "per_nm²": 5.8, "mean_of_all_copies_eV": {"rev-vdW-DF2": 2.85, "r²SCAN+rVV10": 3.02, "optB88-vdW": 2.92, "RPBE": 3.56}, "in_rev-vdW-DF2": {"copies_by_their_bonds": {"C to 2 Ir; C to 3 Ir": 6}, "bonds_to_the_slab_Å": {"C–Ir": "1.88 to 2.39"}, "to_the_nearest_other_copy_Å": "2.98 to 3.07", "mean_bader_charge_e": -0.47, "work_function_eV": 4.25, "largest_move_of_a_slab_atom_Å": 1.15, "the_last_copy's_wavenumbers_cm-1": "322 385 466 503 570 771 1019 1234 3022", "structure_Å": "C 1.67 6.74 1.49; C 0.51 7.33 1.85; H -0.04 7.54 2.77; C 4.45 2.49 1.52; C 5.20 3.65 1.78; H 5.16 4.29 2.68; C 8.71 -0.08 1.51; C 7.55 0.54 1.85; H 7.10 0.92 2.76; C -2.62 9.12 1.50; C -3.30 7.91 1.78; H -3.88 7.66 2.68; C 8.23 5.00 1.57; C 8.18 3.70 1.95; H 8.20 3.12 2.86; C 1.01 2.46 1.53; C 0.26 3.63 1.77; H 0.29 4.26 2.67"}}, {"copies": 7, "per_nm²": 6.8, "mean_of_all_copies_eV": {"rev-vdW-DF2": 3.04, "r²SCAN+rVV10": 3.22, "optB88-vdW": 3.09, "RPBE": 3.74}, "in_rev-vdW-DF2": {"copies_by_their_bonds": {"C to 2 Ir; C to 3 Ir": 6, "C to 1 Ir": 1}, "bonds_to_the_slab_Å": {"C–Ir": "1.89 to 2.35"}, "to_the_nearest_other_copy_Å": "2.91 to 3.07", "mean_bader_charge_e": -0.43, "work_function_eV": 4.31, "largest_move_of_a_slab_atom_Å": 1.13, "the_last_copy_is_bonded": "C to 1 Ir", "the_last_copy's_wavenumbers_cm-1": "118 153 354 383 429 523 532 1952 3360", "structure_Å": "C 1.66 6.75 1.50; C 0.48 7.32 1.85; H -0.07 7.52 2.76; C 4.44 2.43 1.50; C 5.22 3.56 1.79; H 5.21 4.19 2.69; C 8.69 -0.07 1.51; C 7.55 0.57 1.85; H 7.10 0.95 2.76; C -2.59 9.14 1.48; C -3.21 7.92 1.78; H -3.77 7.63 2.67; C 8.22 5.02 1.56; C 8.17 3.73 1.96; H 8.19 3.16 2.88; C 1.00 2.46 1.53; C 0.26 3.63 1.77; H 0.30 4.26 2.67; C 5.19 6.46 2.08; C 5.05 6.55 3.30; H 4.89 6.64 4.35"}}, {"copies": 8, "per_nm²": 7.8, "mean_of_all_copies_eV": {"rev-vdW-DF2": 3.35, "r²SCAN+rVV10": 3.55, "optB88-vdW": 3.4, "RPBE": 4.08}, "in_rev-vdW-DF2": {"copies_by_their_bonds": {"C to 2 Ir; C to 3 Ir": 5, "C to 1 Ir": 1, "C to 1 Ir; C to 3 Ir": 1, "C to 1 Ir; C to 2 Ir": 1}, "bonds_to_the_slab_Å": {"C–Ir": "1.88 to 2.28"}, "to_the_nearest_other_copy_Å": "2.58 to 2.91", "mean_bader_charge_e": -0.41, "work_function_eV": 4.28, "largest_move_of_a_slab_atom_Å": 1.39, "the_last_copy_is_bonded": "C to 2 Ir; C to 3 Ir", "the_last_copy's_wavenumbers_cm-1": "215 255 333 458 501 724 932 1455 3105", "structure_Å": "C -2.34 8.95 1.64; C -3.09 7.78 1.81; H -3.65 7.50 2.72; C 5.52 5.62 2.58; C 5.65 5.51 3.79; H 5.74 5.35 4.85; C 1.41 7.08 1.40; C 2.42 6.47 2.06; H 2.87 6.31 3.03; C 7.39 0.42 1.70; C 8.00 1.37 2.28; H 8.29 1.94 3.15; C 5.29 7.79 1.21; C 5.29 9.06 1.68; H 5.27 9.55 2.65; C 5.46 2.96 1.33; C 4.28 2.92 2.08; H 4.06 3.53 2.96; C -1.21 5.59 1.39; C -2.28 4.90 1.82; H -2.80 4.59 2.72; C 1.49 2.30 1.62; C 0.40 3.08 1.73; H -0.16 3.47 2.57"}}, {"copies": 9, "per_nm²": 8.7, "mean_of_all_copies_eV": {"rev-vdW-DF2": 3.34, "r²SCAN+rVV10": 3.57, "optB88-vdW": 3.37, "RPBE": 4.07}, "in_rev-vdW-DF2": {"copies_by_their_bonds": {"C to 2 Ir; C to 3 Ir": 5, "C to 1 Ir": 2, "C to 1 Ir; C to 3 Ir": 2}, "bonds_to_the_slab_Å": {"C–Ir": "1.89 to 2.31"}, "to_the_nearest_other_copy_Å": "2.66 to 3.04", "mean_bader_charge_e": -0.41, "work_function_eV": 4.2, "largest_move_of_a_slab_atom_Å": 1.45, "the_last_copy_is_bonded": "C to 1 Ir; C to 3 Ir", "the_last_copy's_wavenumbers_cm-1": "199 355 418 468 502 588 857 1431 3151", "structure_Å": "C 8.12 2.96 1.44; C 8.12 4.27 1.72; H 8.14 4.90 2.61; C 10.71 0.01 1.37; C 9.97 0.90 2.19; H 10.34 1.37 3.11; C 1.89 7.32 1.55; C 3.26 7.46 1.72; H 3.87 7.15 2.57; C 0.07 4.20 1.57; C 0.68 2.97 1.74; H 1.31 2.61 2.56; C 4.08 3.99 2.08; C 4.03 4.09 3.31; H 3.92 4.10 4.37; C 5.57 0.05 1.27; C 6.21 1.03 2.04; H 5.77 1.62 2.85; C 2.91 1.17 2.07; C 2.94 0.88 3.26; H 3.00 0.68 4.31; C 6.80 7.19 1.40; C 6.00 6.35 2.04; H 5.77 5.78 2.93; C -1.45 7.21 1.47; C -0.97 6.89 2.67; H -1.15 6.98 3.73"}}, {"copies": 10, "per_nm²": 9.7, "mean_of_all_copies_eV": {"rev-vdW-DF2": 3.68, "r²SCAN+rVV10": 3.94, "optB88-vdW": 3.69, "RPBE": 4.4}, "in_rev-vdW-DF2": {"copies_by_their_bonds": {"C to 1 Ir": 4, "C to 2 Ir; C to 3 Ir": 4, "C to 1 Ir; C to 3 Ir": 2}, "bonds_to_the_slab_Å": {"C–Ir": "1.94 to 2.21"}, "to_the_nearest_other_copy_Å": "2.49 to 2.90", "mean_bader_charge_e": -0.35, "work_function_eV": 4.12, "largest_move_of_a_slab_atom_Å": 0.96, "the_last_copy_is_bonded": "C to 1 Ir", "the_last_copy's_wavenumbers_cm-1": "90 121 335 351 443 521 537 1987 3365", "structure_Å": "C 3.47 6.83 2.25; C 3.89 7.18 3.35; H 4.28 7.48 4.30; C 4.05 3.83 2.12; C 4.03 3.78 3.35; H 3.97 3.85 4.42; C -1.76 3.98 2.42; C -1.96 4.02 3.63; H -2.20 4.08 4.67; C 1.46 2.41 1.38; C 0.76 1.98 2.45; H 0.63 2.07 3.52; C 8.38 -0.06 1.29; C 9.01 0.95 1.99; H 8.79 1.42 2.94; C 2.94 -0.16 1.31; C 3.63 0.90 1.88; H 3.48 1.41 2.84; C 6.93 6.74 1.27; C 6.36 5.53 1.68; H 5.92 5.24 2.63; C 6.89 2.58 1.42; C 6.13 2.01 2.37; H 6.01 1.80 3.43; C 0.17 5.09 1.30; C 1.45 5.14 1.83; H 1.84 4.81 2.80; C 0.67 8.31 2.26; C 0.29 8.12 3.40; H -0.04 7.88 4.39"}}], "denser_layers": "The search stopped once further copies bound over 3.5 eV more weakly than a lone one on PET-MAD. Beyond 9 in the cell further copies bind over 3.5 eV more weakly than a lone one in rev-vdW-DF2, so those rows are forced packings. A real layer may saturate well before that, or take up more by rebuilding the face further.", "unevenness": "In rev-vdW-DF2 these counts lie above patches of a thinner and a denser layer: 8 (1.17 eV a cell). Either the copies gather into islands, or the denser layer rebuilds the face, or the cell or the search missed a lower arrangement.", "lower_structures": ["In rev-vdW-DF2, with 8 in the cell, a start in which two copies came within bonding distance ended 8.55 eV a cell lower, so that layer is at best metastable.", "In rev-vdW-DF2, with 10 in the cell, a start in which two copies came within bonding distance ended 1.75 eV a cell lower, so that layer is at best metastable."], "whether_the_methods_agree_on_further_copies": {"margin_eV": 0.05, "on_each_member's_sign": {"agree": 4, "disagree": 0}, "on_each_pair's_order": {"agree": 6, "disagree": 0}}, "doubts": ["Some of these results are doubtful; see the notes after them."], "notes_on_the_results": {"doubts": ["With 5, 6, 7, 8, 9, 10 in the cell, atoms of the slab move by up to 1.4 Å, which the listed structures don't show. So those energies include a lifting of atoms or a rebuilding of the face, which wasn't searched for itself. They can lie several eV a cell above the lowest, so no further copy's energy is listed between such a row and the next."]}, "run_times": ["a search for a fragment's layers with the learned potential PET-MAD (126 atoms): 2,863 s on 16 vCPUs (AMD EPYC).", "anneals by molecular dynamics, and relaxations with a learned potential, and not DFT, 10 runs (99 to 126 atoms): 90 to 121 s each on one shared H100.", "relaxations with a learned potential, and not DFT, 10 runs (99 to 126 atoms): 1 to 2 s each on one shared H100.", "rev-vdW-DF2 relaxation of a slab in our DFT code, 43 runs (96 to 126 atoms): 58 to 355 s each on 16 vCPUs (AMD EPYC).", "rev-vdW-DF2 single point on a slab in our DFT code, with a search for lower electronic states, 12 runs (96 to 126 atoms): 37 to 696 s each on 16 vCPUs (AMD EPYC).", "r²SCAN+rVV10 single point on a slab in our DFT code, with a search for lower electronic states, 11 runs (96 to 126 atoms): 214 to 340 s each on 16 vCPUs (AMD EPYC).", "optB88-vdW single point on a slab in our DFT code, with a search for lower electronic states, 11 runs (96 to 126 atoms): 70 to 111 s each on 16 vCPUs (AMD EPYC).", "RPBE single point on a slab in our DFT code, with a search for lower electronic states, 11 runs (96 to 126 atoms): 52 to 90 s each on 16 vCPUs (AMD EPYC).", "rev-vdW-DF2 force constants of an adsorbate by finite differences in our DFT code, 10 runs (99 to 126 atoms): 377 to 589 s each on 16 vCPUs (AMD EPYC)."]}